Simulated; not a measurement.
{"formula": "Ni2IrSe4", "space_group": "Imma", "property": "electric field gradients and quadrupole couplings", "method": {"name": "r²SCAN", "program": "our DFT code", "known_error": "These runs use our DFT code's usual PAW data, as the ground state did."}, "notes": ["The gradients are for atoms at rest. Vzz is the tensor's principal value of largest size. A coupling is the size of eQVzz/h, for the isotope's tabulated quadrupole moment Q (Stone, IAEA, INDC(NDS)-0833, 2021). A site's number counts its element's sites in the structure's order.", "Spin–orbit coupling is left out, which can move the gradients at and beside Ir. In our tests it moved some heavy elements' by next to nothing, and Bi's in Bi₂Se₃ by over half.", "The gradients are those of the magnetic state, whose order, uneven filling of the orbitals or slight distortion can give a site a gradient or an asymmetry that the structure's symmetry forbids. Where it makes a site's atoms differ, the largest is given. An NQR line leaves out the hyperfine field of that order, which would split it.", "The remaining notes are on the crystal's structure and ground state.", "Without a U, r²SCAN can turn an insulating sulfide or selenide with moments into a metal, as r²SCAN did GaV₄S₈ in our tests, though most such metals had no gap in HSE06 either."], "caution": "Some of these results are doubtful; see the notes after them.", "structure": {"cell": {"a": 7.06, "b": 7.24, "c": 10.092}, "sites": [["Ni", "4c", 0.25, 0.25, 0.25], ["Ni", "4e", 0, 0.25, 0.6289], ["Ir", "4a", 0, 0, 0], ["Se", "8h", 0, 0.016, 0.2455], ["Se", "8i", 0.2382, 0.25, 0.0096]], "relaxed_in": "r²SCAN", "starting_structure": "a guess, made by putting other elements into a known structure and scaling its cell"}, "values": {"sites": {"Ni1": {"Vzz_1e21_V_per_m2": -2.14, "asymmetry": 0.58, "isotope": "61Ni", "quadrupole_coupling_size_MHz": 8.37, "highest_NQR_line_MHz": 4.42}, "Ni2": {"Vzz_1e21_V_per_m2": 2.95, "asymmetry": 0.78, "isotope": "61Ni", "quadrupole_coupling_size_MHz": 11.6, "highest_NQR_line_MHz": 6.34}, "Ir": {"Vzz_1e21_V_per_m2": -9.35, "asymmetry": 0.14, "Vzz_axis": "at 47° to its shortest bond (to Se)", "isotope": "191Ir", "quadrupole_coupling_size_MHz": 184, "highest_NQR_line_MHz": 92.6}, "Se1": {"Vzz_1e21_V_per_m2": -2.2, "asymmetry": 0.84}, "Se2": {"Vzz_1e21_V_per_m2": 1.95, "asymmetry": 0.66}}}, "ground_state": {"method": "r²SCAN", "program": "our DFT code", "energy_above_hull_meV_per_atom": 15, "magnetic_order": "ferrimagnetic", "kind_of_order_is_decided_in_this_method": false}, "notes_on_the_results": {"notes": ["Among the atoms of Ir, Vzz lies along 2 different directions.", "By Löwdin's projections in our DFT code, Ir's d orbitals hold 7.92 electrons, and dxy + dx²−y² − (dxz + dyz)/2 − dz² is −0.07, with z along the axis of Vzz. These counts move charge from anions to cations, so they compare only between sites with like neighbours, and to about 0.03 electron. A positive imbalance makes Vzz more positive, but uneven p orbitals, which aren't counted, often outweigh it.", "The gradient at Ir is less sure than the known error says.", "The gradient at Ni1 and Ni2 is less sure than the known error says. In our repeats of gradients over 0.3 × 10²¹ V/m² that passed our other checks, our DFT code's and VASP's sizes differed by over a quarter at 17 of 48 sites of Ni, against 4% of the sites of most other elements.", "At Ni1, Ni2, Se1 and Se2, a coarser mesh of k-points may change the gradient by up to a quarter, or by 0.04 × 10²¹ V/m² where it is small.", "Where the asymmetry is near 1, Vzz's sign and axis say little.", "The remaining notes are on the crystal's structure and ground state.", "DFT often gives a metal weak moments that the real one lacks, so this one's may not be real."]}, "run_times": {"this_property": ["Our DFT code, r²SCAN single point with electric field gradients (14 atoms, 9×9×9 k-mesh, spin-polarised): 88 s on 16 vCPUs (Intel Xeon).", "Our DFT code, r²SCAN single point with electric field gradients on a coarser k-mesh as a check (14 atoms, 7×7×7 k-mesh, spin-polarised): 76 s on 16 vCPUs (Intel Xeon).", "Our DFT code, r²SCAN single point (14 atoms, 384 k-points, spin-polarised): 3.9 min on 16 vCPUs (Intel Xeon).", "Together these used 1.8 vCPU-hours."]}}